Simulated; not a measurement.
{"formula": "KNa2PuI6", "space_group": "R3", "property": "magnetic ground state among collinear orders", "method": {"name": "r²SCAN+U (U = 1 eV on Pu)", "program": "dft", "known_error": "Our tests don't give its error for the magnetic order of a compound of Np or Pu, and it can choose the wrong order, or give one to a crystal that really has none."}, "notes": ["The moments are spins alone, and a site's is that within a sphere whose radius is about 0.4 of its atom's shortest bond.", "The values with spin–orbit coupling rest on a further run, with no atom moved and the spins started along c. All the others leave it out. A small change in an actinide's spin doesn't show that the coupling matters little.", "The moments on plutonium are the spins alone, without the orbital moment, which opposes the spin and is usually as large or larger. The real moments on plutonium, and their order, may be quite different, or they may vanish. With five 5f electrons plutonium's real moment is about 1 μB at most, and with six it is zero, so a larger spin here doesn't mean a larger real moment."], "caution": "Some of these results are doubtful; see the notes after them.", "structure": {"cell": {"a": 8.129, "c": 22.453}, "sites": [["K", "3a", 0, 0, 0], ["Na", "3a", 0, 0, 0.189], ["Na", "3a", 0, 0, 0.7002], ["Pu", "3a", 0, 0, 0.5126], ["I", "9b", 0.0117, 0.3362, 0.1052], ["I", "9b", 0.0556, 0.7051, 0.2668]], "relaxed_in": "r²SCAN+U (U = 1 eV on Pu)", "starting_structure": "a calculated one from the Alexandria database"}, "values": {"magnetic_order": "ferromagnetic", "kind_of_order_is_decided_in_this_method": false, "net_moment_μB_per_formula_unit": 5.0, "magnetisation_T": 0.14, "site_moments_μB": {"Pu": 4.93}, "with_spin_orbit": {"sizes_of_spin_moments_μB": {"Pu": 4.76}, "net_spin_moment_μB_per_formula_unit": 4.86}, "without_it_on_the_same_k_points": {"sizes_of_spin_moments_μB": {"Pu": 4.93}, "net_spin_moment_μB_per_formula_unit": 5.0}}, "ground_state": {"method": "r²SCAN+U", "program": "dft", "energy_above_hull_meV_per_atom": 19}, "notes_on_the_results": {"notes": ["The magnetic order is undecided, since the lowest states are too close to rank with confidence. One of them has opposed spins and no net moment, and the values are for another. The spins lie 8.1 Å or more apart and hardly couple, so they would be paramagnetic at all but the lowest temperatures.", "This is the lowest state found from eight collinear starts. With the full k-points, and relaxed only where that promised a gain, the best other state, in which the share of Pu–Pu pairs that are opposed is all at 8.13 Å and all at 8.83 Å, lies within 0.1 meV per Pu of it. The gap depends on the order: in r²SCAN+U and on the same k-points, another state, with opposed spins and no net moment, has a gap that is 0.08 eV wider.", "An order of the f orbitals shifts atoms by up to 0.02 Å, which is averaged out in the structure that is given.", "The electrons with a U may settle in several states, and this is the lowest that a search found in this cell. The orbitals with a U have less symmetry than the starting structure, and the atoms were free to follow. A run that starts from free atoms' orbitals, with high parallel spins, ends instead in another insulating state. That lies 4 meV per atom above the lowest state that a search of the orbitals finds, with both on a starting guess that a learned potential had relaxed and DFT hadn't."]}}